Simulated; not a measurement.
{"formula": "Ca5Sn3S11", "space_group": "P-1", "property": "spin–orbit splittings at the band edges", "method": {"name": "r²SCAN with spin–orbit coupling", "program": "dft", "known_error": "In our tests on 11 semiconductors with no atom heavier than tellurium, r²SCAN's split-off energies were typically 5% under the measured ones (in Carrier and Wei, arXiv:cond-mat/0403409), while its gaps are usually too narrow, and its spin splittings have had only one test against measurement (Sakano et al., arXiv:1205.3005)."}, "notes": ["The bands, and so the gap, were made self-consistent with spin–orbit coupling, with no atom moved.", "The crystal has an inversion, which with time reversal keeps every level twofold, so no band's spins are split.", "The remaining notes are on the crystal's structure and ground state.", "The gap in r²SCAN+rVV10 is typically 20 to 30% too narrow, by our tests."], "caution": "The crystal's structure or ground state is in some doubt; see the notes after the results.", "structure": {"cell": {"a": 8.588, "b": 8.55, "c": 13.541, "alpha": 83.1, "beta": 86.9, "gamma": 76.83}, "sites": [["Ca", "2i", 0.0702, 0.4911, 0.2402], ["Ca", "2i", 0.1363, 0.947, 0.7782], ["Ca", "2i", 0.3034, 0.2446, 0.9801], ["Ca", "2i", 0.3637, 0.184, 0.5361], ["Ca", "2i", 0.4349, 0.552, 0.7325], ["Sn", "2i", 0.15, 0.7086, 0.4665], ["Sn", "2i", 0.2287, 0.7068, 0.018], ["Sn", "2i", 0.3877, 0.998, 0.2577], ["S", "2i", 0.0168, 0.2133, 0.8925], ["S", "2i", 0.0745, 0.2336, 0.6367], ["S", "2i", 0.1274, 0.6866, 0.6413], ["S", "2i", 0.1779, 0.5888, 0.8729], ["S", "2i", 0.1647, 0.1446, 0.1695], ["S", "2i", 0.3032, 0.4677, 0.4044], ["S", "2i", 0.3551, 0.4667, 0.1171], ["S", "2i", 0.2932, 0.9274, 0.431], ["S", "2i", 0.3724, 0.9022, 0.9484], ["S", "2i", 0.4139, 0.2367, 0.7711], ["S", "2i", 0.4388, 0.8715, 0.6643]], "relaxed_in": "r²SCAN+rVV10", "starting_structure": "a calculated one from the Alexandria database"}, "values": {"r²SCAN_gap_without_the_coupling_eV": 2.44, "r²SCAN_gap_with_the_coupling_eV": 2.44, "valence_top_at": "Γ", "conduction_bottom_at": "Γ", "valence_spin_splitting_meV": 0, "valence_spin_splitting_coefficient_α_eV_Å": 0, "conduction_spin_splitting_meV": 0, "conduction_spin_splitting_coefficient_α_eV_Å": 0}, "ground_state": {"method": "r²SCAN+rVV10", "program": "dft", "energy_above_hull_meV_per_atom": 89, "magnetic_order": "none"}, "notes_on_the_results": {"notes": ["Without the coupling, neither edge is a threefold level that lies clear of the other bands, so no split-off energy is given.", "The remaining notes are on the crystal's structure and ground state.", "The crystal's relaxation moved far from the starting structure."]}, "run_times": {"this_property": ["r²SCAN single point, 2 runs (38 atoms): 6 s (12 k-points) and 92 s (48 k-points) on 16 vCPUs.", "r²SCAN single point with band energies, 2 runs (38 atoms, 12 k-points): 8 s (bands at 7 k-points) and 47 s (bands at 61 k-points) on 16 vCPUs (AMD EPYC).", "r²SCAN+SOC single point with band energies (38 atoms, 12 k-points, with a search for the band edges over many further k-points): 53 s on 16 vCPUs (Intel Xeon).", "Together these used 55 vCPU-minutes."]}}